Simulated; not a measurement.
{"formula": "MnNi2Pt6", "space_group": "C2/m", "property": "orbital make-up of the electronic states", "method": {"name": "r²SCAN, with Löwdin's projections of the states", "program": "our DFT code", "known_error": "In our tests on 61 crystals, our DFT code and VASP agreed within 0.05 eV on a centre and 1 point on a share nine times in ten, but another choice of orbitals often changes a share by 10 to 60% of itself, and typically moves a centre by 0.1 eV, or by 0.3 for an early metal's d and 0.7 for a metal's p."}, "notes": ["Our DFT code projects the states on free atoms' orbitals, made orthogonal by Löwdin's method, and our own script averages over energy, so counts and shares are approximate.", "A shell's centre is the mean energy of the middle 80% of its filled states, over all its element's atoms, and its marks are the means around their 10% and 90% points. Its count includes its share of the bonds, so a formally empty shell has one too.", "Energies are from the Fermi level, and states are counted down to −12 eV. A shell may have gaps between its marks, so its centre is a mean and needn't be a level. Weight in a distant band can pull a mark far out, and the centre too.", "Densities of states are of both spins, and are converged to about 5%, except beside narrow peaks and in dips. Those at the Fermi level are averaged over about 0.1 eV, so beside a steep edge they take in its tail.", "The rest of the states lies in shells that aren't named, such as most elements' outer s, or in no orbital, as between the atoms. Most metals' empty p shells aren't projected on, so their neighbours' counts and shares take in part of that weight.", "These states are calculated without spin–orbit coupling, which would split Pt 5d.", "The remaining notes are on the crystal's structure and ground state.", "r²SCAN can give a metal moments that are too large, or that the real one lacks, and can choose the wrong order."], "values": {"filled_shells": {"Mn 3d": {"electrons_per_atom": 5.5, "centre_eV": -2.9, "lower_mark_eV": -5.2, "upper_mark_eV": -1.0}, "Ni 3d": {"electrons_per_atom": 8.7, "centre_eV": -2.15, "lower_mark_eV": -4.3, "upper_mark_eV": -0.7}, "Pt 5d": {"electrons_per_atom": 9.0, "centre_eV": -3.53, "lower_mark_eV": -6.0, "upper_mark_eV": -0.9}}, "states_at_the_fermi_level_per_eV_per_atom": 0.66, "mean_states_per_eV_per_atom_in_ranges_from_the_fermi_level": {"−1.5 to 0 eV": 1.32, "−0.3 to 0 eV": 0.83, "0 to 0.3 eV": 0.74, "0 to 1.5 eV": 0.54}, "shares_at_the_fermi_level_percent": {"Pt 5d": 57, "Ni 3d": 28, "Mn 3d": 5, "the rest": 10}, "states_at_the_fermi_level_per_eV_per_atom_of_its_element": {"Mn 3d": 0.28, "Ni 3d": 0.84, "Pt 5d": 0.57}}, "structure": {"cell": {"a": 8.508, "b": 3.874, "c": 8.132, "beta": 106.52}, "sites": [["Mn", "2a", 0, 0, 0], ["Ni", "4i", 0.3324, 0, 0.7765], ["Pt", "4i", -0.0012, 0, 0.6782], ["Pt", "4i", 0.3337, 0, 0.4465], ["Pt", "4i", 0.3344, 0, 0.1048]], "relaxed_in": "r²SCAN", "starting_structure": "a calculated one from the Alexandria database"}, "ground_state": {"method": "r²SCAN", "program": "our DFT code", "energy_above_hull_meV_per_atom": 45, "magnetic_order": "antiferromagnetic"}, "notes_on_the_results": {"notes": ["Within 1.5 eV of the Fermi level the density of states, per eV and atom and averaged over about 0.1 eV, is highest (1.68) at −1.45 eV. Within 1.5 eV of the Fermi level it is lowest (0.32) at +0.95 eV."]}, "run_times": {"this_property": ["Our DFT code, r²SCAN single point with density of states (18 atoms, 500 k-points, 2,592-point k-mesh for the density of states, spin-polarised): 4.8 min on 16 vCPUs (AMD EPYC)."]}}